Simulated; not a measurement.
{"formula": "NiIr3Zn4", "space_group": "I4/mmm", "property": "plasma frequency and Fermi velocity", "method": {"name": "r²SCAN", "program": "The DFT code and BoltzTraP2 26.3.1", "known_error": "In our tests on 28 metals, its plasma frequencies missed the measured ones by 13% in the median and were mostly too high, most of all in the magnets Fe and FeSn, at 1.7 and 2.6 times the measured."}, "notes": ["BoltzTraP2 interpolated the bands from 1183 irreducible k-points. The sums over the Fermi surface are at 300 K, without spin–orbit coupling. The plasma frequency is Drude's, unscreened. All electrons are taken to have one mean free path λ, which isn't calculated. Correlations that make electrons heavier are left out."], "structure": {"cell": {"a": 4.207, "c": 11.867}, "sites": [["Ni", "2a", 0, 0, 0], ["Ir", "2b", 0, 0, 0.5], ["Ir", "4e", 0, 0, 0.2503], ["Zn", "8g", 0, 0.5, 0.1225]], "relaxed_in": "r²SCAN", "starting_structure": "a calculated one from the Alexandria database"}, "values": {"plasma_frequency_eV": 6.16, "rms_fermi_velocity_1e5_m_per_s": 6.36, "resistivity_times_mean_free_path_1e-16_ohm_m2": 9.22, "lowest_plasma_frequency_eV": 5.51, "highest_plasma_frequency_eV": 6.46, "resistivity_times_mean_free_path_along_best_axis_1e-16_ohm_m2": 8.38, "resistivity_times_mean_free_path_along_worst_axis_1e-16_ohm_m2": 11.5}, "ground_state": {"method": "r²SCAN", "program": "dft", "energy_above_hull_meV_per_atom": 38, "magnetic_order": "none"}, "notes_on_the_results": {"notes": ["The plasma frequency is 6.46 eV in the ab plane and 5.51 along c, with a root mean square of 6.16. On their own k-mesh, these sums have 0.47 states per eV and atom at the Fermi level.", "The resistivity times λ is 8.38 × 10⁻¹⁶ Ω m² in the ab plane and 11.5 along c, with a harmonic mean of 9.22."]}, "run_times": {"this_property": ["r²SCAN single point with band energies, 2 runs (8 atoms, 400 k-points): 12 s (bands at 87 k-points) and 18 s (bands at 180 k-points) on 4 vCPUs (AMD EPYC).", "r²SCAN single point with band energies, 5 runs (8 atoms, 400 k-points): from 9 s (bands at 320 k-points) to 18 s (bands at 1,183 k-points) on 16 vCPUs (AMD EPYC), summing to 64 s.", "BoltzTraP2, band interpolation and Boltzmann transport, 4 runs (8 atoms): from 17 s (8 bands, 87 irreducible k-points) to 28 s (9 bands, 1,183 irreducible k-points) on 4 vCPUs (AMD EPYC), summing to 87 s.", "Together these used 25 vCPU-minutes."]}}